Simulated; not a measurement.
{"formula": "Li2P2S6", "space_group": "C2/m", "property": "elastic stiffness", "method": {"name": "r²SCAN, from the stresses under small strains with the atoms relaxed, at 0 K", "program": "dft", "known_error": "In our tests of r²SCAN on semiconductors and insulators without moments, the bulk modulus was typically 6% from the measured one (167 crystals), and the shear modulus 4%, mostly too high (57)."}, "notes": ["The remaining notes are on the crystal's structure and ground state.", "The gap in r²SCAN is typically 20 to 30% too narrow, by our tests."], "caution": "Some of these results are doubtful; see the notes after them.", "structure": {"cell": {"a": 11.231, "b": 7.065, "c": 6.61, "beta": 125.88}, "sites": [["Li", "4g", 0, 0.2423, 0], ["P", "4i", 0.1519, 0, 0.5769], ["S", "4h", 0, 0.2205, 0.5], ["S", "4i", 0.1943, 0, 0.3226], ["S", "4i", 0.3199, 0, 0.9344]], "relaxed_in": "r²SCAN", "starting_structure": "a measured one from the Crystallography Open Database"}, "values": {"bulk_modulus_GPa": null, "shear_modulus_GPa": null, "young_modulus_GPa": null, "poisson_ratio": null, "elastically_stable": null, "elastic_constants_GPa": null, "density_g_per_cm3": 2.1}, "ground_state": {"method": "r²SCAN", "program": "dft", "energy_above_hull_meV_per_atom": 16, "magnetic_order": "none"}, "notes_on_the_results": {"notes": ["A strain of about 1% moves atoms by up to 0.16 Å, too far for the stresses to be taken as linear in it, so there are no reliable elastic constants. The crystal is very soft along that motion, or unstable. Atoms of the site Li move furthest, one of them roughly along c, under the strain ε₂ = −1%, ε₄ = +1.5% (x along a and y in the plane of a and b).", "A linear fit to the stresses all the same gives, in GPa, C₁₁ = 46.5, C₁₂ = 10.5, C₁₃ = 11.9, C₂₂ = 28.7, C₂₃ = 10.7, C₃₃ = 40.3, C₄₄ = −3.2, C₅₅ = 12.7, C₆₆ = −0.7, C₁₅ = 13.3, C₂₅ = −0.1, C₃₅ = 4.3, C₄₆ = −8.7 (atoms relaxed under strains of about 1%, x along a and y in the plane of a and b). By those the crystal would be mechanically unstable. These numbers may be far off, and don't count as results."]}, "run_times": {"this_property": ["r²SCAN relaxation in a fixed cell for the elastic constants, 8 runs (10 atoms, 105 k-points): from 11 s (5 steps) to 19 s (7 steps) on 16 vCPUs (AMD EPYC), summing to 1.8 min."]}}